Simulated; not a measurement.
{"formula": "Mg5HfPd6", "space_group": "Immm", "property": "plasma frequency and Fermi velocity", "method": {"name": "r²SCAN", "program": "The DFT code and BoltzTraP2 26.3.1", "known_error": "In our tests on 28 metals, its plasma frequencies missed the measured ones by 13% in the median and were mostly too high, most of all in the magnets Fe and FeSn, at 1.7 and 2.6 times the measured."}, "notes": ["BoltzTraP2 interpolated the bands from 1178 irreducible k-points. The sums over the Fermi surface are at 300 K, without spin–orbit coupling. The plasma frequency is Drude's, unscreened. All electrons are taken to have one mean free path λ, which isn't calculated. Correlations that make electrons heavier are left out."], "structure": {"cell": {"a": 4.555, "b": 6.321, "c": 13.542}, "sites": [["Mg", "2a", 0, 0, 0], ["Mg", "4i", 0, 0, 0.3307], ["Mg", "4j", 0.5, 0, 0.1666], ["Hf", "2d", 0.5, 0, 0.5], ["Pd", "4h", 0, 0.2487, 0.5], ["Pd", "8l", 0, 0.2527, 0.1647]], "relaxed_in": "r²SCAN", "starting_structure": "a calculated one from the Alexandria database"}, "values": {"plasma_frequency_eV": 5.08, "rms_fermi_velocity_1e5_m_per_s": 6.13, "resistivity_times_mean_free_path_1e-16_ohm_m2": 12.6, "lowest_plasma_frequency_eV": 4.55, "highest_plasma_frequency_eV": 5.84, "resistivity_times_mean_free_path_along_best_axis_1e-16_ohm_m2": 10.2, "resistivity_times_mean_free_path_along_worst_axis_1e-16_ohm_m2": 15.0}, "ground_state": {"method": "r²SCAN", "program": "dft", "energy_above_hull_meV_per_atom": 0, "magnetic_order": "none"}, "notes_on_the_results": {"notes": ["The plasma frequency is 5.84 eV along a, 4.76 along c and 4.55 along b, with a root mean square of 5.08. On their own k-mesh, these sums have 0.43 states per eV and atom at the Fermi level.", "The resistivity times λ is 10.2 × 10⁻¹⁶ Ω m² along a, 13.7 along c and 15.0 along b, with a harmonic mean of 12.6."]}, "run_times": {"this_property": ["r²SCAN single point with band energies, 8 runs (12 atoms, 240 k-points): from 10 s (bands at 77 k-points) to 25 s (bands at 320 k-points) on 16 vCPUs (AMD EPYC), summing to 2.6 min.", "BoltzTraP2, band interpolation and Boltzmann transport, 4 runs (12 atoms, 7 bands): from 5 s (77 irreducible k-points) to 14 s (1,178 irreducible k-points) on 4 vCPUs (AMD EPYC), summing to 34 s.", "Together these used 44 vCPU-minutes."]}}